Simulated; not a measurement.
{"formula": "TlAgCrCl6", "space_group": "C2", "property": "effective masses", "method": {"name": "r²SCAN+U+rVV10 without spin–orbit coupling or phonons, as the bare bands' conductivity masses, averaged over each edge's carriers at 300 K", "program": "The DFT code and BoltzTraP2 26.3.1"}, "notes": ["A carrier's mass is the harmonic mean over directions.", "The distance to the next band is the least at one k-point, among the states within 0.1 eV of the edge.", "The moments are held in their order, which a real crystal may have lost at 300 K. Another order, even of nearly the same energy, can halve or double a heavy mass.", "These masses can depend strongly on the U, and with the same U two codes differed by a quarter in one of our tests. Real carriers in such a crystal may hop as small polarons, which are left out.", "The remaining notes are on the crystal's structure and ground state.", "r²SCAN+U+rVV10 can choose the wrong magnetic order, or give one to a crystal that really has none."], "caution": "Some of these results are doubtful; see the notes after them.", "structure": {"cell": {"a": 6.737, "b": 10.8, "c": 6.655, "beta": 93.23}, "sites": [["Tl", "2a", 0, 0, 0], ["Ag", "2b", 0, 0.6782, 0.5], ["Cr", "2b", 0, 0.34, 0.5], ["Cl", "4c", 0.1263, 0.5038, 0.7132], ["Cl", "4c", 0.1508, 0.1997, 0.7236], ["Cl", "4c", 0.209, 0.8373, 0.6838]], "relaxed_in": "r²SCAN+U+rVV10 (U = 1 eV on Cr)", "starting_structure": "a calculated one from the Alexandria database"}, "values": {"electron_mass_mₑ": 11, "electron_masses_by_direction_mₑ": {"at 16° from [101]": 7.8, "along b": 13, "at 16° from [10−1]": 14}, "electron_density_of_states_mass_mₑ": 11, "effective_density_of_conduction_states_at_300_K_per_cm3": 9.7e+20, "distance_to_the_next_conduction_band_of_its_spin_eV": 1.69, "hole_mass_mₑ": 2.2, "hole_masses_by_direction_mₑ": {"at 3° from [10−1]": 1.4, "along b": 2.3, "at 3° from [101]": 6.2}, "hole_density_of_states_mass_mₑ": 2.5, "effective_density_of_valence_states_at_300_K_per_cm3": 9.7e+19, "distance_to_the_next_valence_band_of_its_spin_eV": 0.11}, "ground_state": {"method": "r²SCAN+U+rVV10", "program": "dft", "energy_above_hull_meV_per_atom": 79, "magnetic_order": "antiferromagnetic"}, "notes_on_the_results": {"notes": ["The gap of these bands, 0.34 eV, is well under HSE06's, 1.01, but HSE06 can overstate the gaps of such compounds, so either may be the nearer.", "The real crystal may be a metal, without these band edges.", "The magnetic cell is twice as large as the crystal's primitive cell. That folds the bands, so the next band can be the same one, brought from another wavevector.", "The remaining notes are on the crystal's structure and ground state.", "The crystal has moments on Ag, which has no U, and in our tests on such compounds the gap in r²SCAN+U+rVV10 was typically a third of HSE06's."], "on_the_method": {"known_error": "We have no test on magnets or on bands as narrow as its electrons', whose masses depend strongly on the functional and the U, and whose real carriers often hop as small polarons."}}, "run_times": {"this_property": ["r²SCAN+U+rVV10 single point with band energies, 6 runs (18 atoms, 96 k-points, spin-polarised): from 33 s (bands at 1 k-point) to 6.8 min (bands at 320 k-points) on 16 vCPUs (Intel Xeon), summing to 18 min.", "BoltzTraP2, band interpolation and Boltzmann transport (18 atoms, 10 bands, 353 irreducible k-points): 5 s on 4 vCPUs (Intel Xeon).", "Together these used 4.8 vCPU-hours."]}}